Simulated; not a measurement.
{"property": "hyperfine couplings of a paramagnetic defect, as ESR and ENDOR would see them", "host": "4H-SiC", "formula": "SiC", "defect": "an interstitial N", "symbol": "N_i", "charge": 2, "spin_S": "1/2", "method": "Every coupling is calculated by DFT, and not measured, in the plane-wave PAW program VASP 6.6.1 (a patched build), with the tensors as in Szász, Hornos, Marsman and Gali (Phys. Rev. B 88, 075202). Each is under its method's name: the screened hybrid HSE06; DD-PBE0, an unscreened hybrid with a share of 1/ε∞ = 0.151 of exact exchange (with ε∞ from r²SCAN in our DFT code); the meta-GGA r²SCAN; or the GGA PBEsol. With less exact exchange a trapped carrier tends to spread further. The cell has 160 sites, on r²SCAN's lattice from our DFT code, with the Γ point alone, a cutoff of 400 eV and the PAW files C, N and Si_GW. The starting structure and the spin came from an earlier search over sites, shapes and spins, in r²SCAN and HSE06 in our DFT code. HSE06 relaxed it at that spin, aiming at forces under 0.05 eV/Å. Each method was then made self-consistent at that one structure and spin, from HSE06's orbitals. To show the one k-point's error, which is probably smaller in the hybrids, PBEsol was also run on a 2×2×2 Monkhorst–Pack mesh. The contact term includes VASP's perturbative term for the core's polarisation at C and N, which VASP finds with a GGA's potential in every method. It leaves out the frozen core's polarisation at Si. The calculation is scalar-relativistic, with no spin–orbit coupling, and so has no g shift and no orbital term. It has no vibrations either. Nuclear spins, moments and abundances are from EasySpin's table, after Stone (IAEA INDC(NDS)-0658 and 0650).", "lab_check": "For nuclei other than transition-metal guests' own, the method passed its check against 73 measured couplings of 45 centres: HSE06's median error in a coupling's size was 7%, with 65 within 30%. DD-PBE0's was 7%, r²SCAN's 10% and PBEsol's 19%. HSE06's median error in 16 measured quadrupole couplings' sizes was 8%, and 58 of 71 centres had the point group of their source's model. Signs weren't checked, and many of the measured values were read from abstracts or from others' tables. Another 8 measured centres have no finished calculation.", "known_error": "In tests in HSE06 on a few centres, the largest coupling of the atom with the most spin changed by up to 7% in a cell twice as large (5 centres, in SiC, AlN, Si₃N₄ and HfO₂), by up to 3% with a higher cutoff and finer grids (9 centres), and by under 1% when relaxed further (10). In the first two of those tests, weaker couplings changed by up to 11% and 6%. All of those were at the Γ point. For five more centres in smaller cells of InGaZnO₄, In₂O₃ and ZnO, three of them at a mean-value point, the higher cutoff and finer grids changed none by over 4%. In narrower gaps the spin reaches further, and the errors are larger: for Se⁺ in Si, in PBEsol, 512 sites on a mesh changed the nearest Si's coupling by about 20%, and a weaker one by over a factor of two. Each PAW file was tested on a few small radicals or free ions, against all-electron X2C in PySCF in the same functional, with the coupling's operator by our own code. Each isotope below has VASP's error in a for the worst test with s-like spin, and for the worst with pure p or d spin, whose a comes from polarisation alone, where there was such a test. Those errors are percentages of the all-electron HSE06 value, and a positive one lies on the side away from zero. With p or d spin, much of r²SCAN's and PBEsol's difference from HSE06 in a is this error in the core's treatment, so b and the atoms' spins compare the functionals more fairly. The field gradients weren't tested in that way. Quadrupole couplings of B, Zn, Ga, Ge and In may be somewhat off. Searching 61 defects again, with three times the random moves, found a lower state at 7 of their 183 stable charges (4%).", "definitions": "Couplings are for H = S·A·I, with the state's whole spin S, and include the sign of the isotope's magnetic moment. The isotropic part a is the contact term. The axial part b is half of the dipolar principal value of largest size, so an axial tensor has a + 2b along its axis and a − b across it. At g = 2, 28.0 MHz splits a line by 1 mT. Vzz is the electric field gradient's principal value of largest size, and η is |Vxx − Vyy|/|Vzz|. In the methods other than HSE06, b and Vzz are from the principal values whose axes lie nearest to HSE06's. An atom's spin is the net spin, in electrons, of all the space that is nearer to it than to any other atom, so a vacancy's is shared among its neighbours. The parts by angular momentum are those within its PAW sphere, which misses much of a diffuse orbital and can take in some of a neighbour's. Places are in Å from the defect's middle. They and the axes are in the Cartesian frame of the primitive cell below. A small v is a vacancy.", "structure_in_HSE06": {"in_words": "One N lies 0.67 Å from a 4-fold site of C, with 1 C at 1.27 Å and 2 Si at 1.84 Å. Of the host's other atoms, these have drawn apart: Si–C from 1.89 to 2.58 Å and Si–C from 1.89 to 2.58 Å.", "atoms_as_element_x_y_z_spin": ["N 0.00 0.00 0.00 0.47", "C 0.89 0.51 -0.74 0.16", "Si -1.32 1.22 0.39 0.00", "Si 0.40 -1.76 0.39 0.00"]}, "spin_on_all_atoms_by_element": {"HSE06": {"C": 0.37, "N": 0.47, "Si": 0.16}, "DD-PBE0": {"C": 0.38, "N": 0.44, "Si": 0.17}, "r²SCAN": {"C": 0.39, "N": 0.45, "Si": 0.17}, "PBEsol": {"C": 0.42, "N": 0.39, "Si": 0.19}, "PBEsol on the mesh": {"C": 0.42, "N": 0.39, "Si": 0.19}}, "isotopes": {"¹⁴N": {"I": "1", "γ/2π_MHz/T": 3.078, "Q_barn": 0.02044, "natural_abundance_percent": 99.632, "tests_on_radicals": {"with s-like spin": {"all_electron_a_in_HSE06_MHz": 127, "VASP's_error_percent": {"HSE06": 2, "r²SCAN": 13, "PBEsol": 5}}, "with pure p spin": {"all_electron_a_in_HSE06_MHz": 26.2, "VASP's_error_percent": {"HSE06": 6, "r²SCAN": 67, "PBEsol": 22}}, "VASP's_error_in_b_in_HSE06_percent": 3}}, "²⁹Si": {"I": "1/2", "γ/2π_MHz/T": -8.465, "natural_abundance_percent": 4.6832, "tests_on_radicals": {"with s-like spin": {"all_electron_a_in_HSE06_MHz": -416, "VASP's_error_percent": {"HSE06": 1, "r²SCAN": -5, "PBEsol": 2}}, "with pure p spin": {"all_electron_a_in_HSE06_MHz": -145, "VASP's_error_percent": {"HSE06": 3, "r²SCAN": -15, "PBEsol": 8}}, "VASP's_error_in_b_in_HSE06_percent": -1}}, "¹³C": {"I": "1/2", "γ/2π_MHz/T": 10.708, "natural_abundance_percent": 1.07, "tests_on_radicals": {"with s-like spin": {"all_electron_a_in_HSE06_MHz": 288, "VASP's_error_percent": {"HSE06": 1, "r²SCAN": 9, "PBEsol": 5}}, "with pure p spin": {"all_electron_a_in_HSE06_MHz": 83.2, "VASP's_error_percent": {"HSE06": 5, "r²SCAN": 40, "PBEsol": 19}}, "VASP's_error_in_b_in_HSE06_percent": 3}}}, "about_the_shells": "No symmetry was imposed on the runs. The approximate point group has those of the crystal's operations that keep the nearby atoms within 0.07 Å (0.2 Å in a flexible network, if its bonds match), and the main spins and their couplings within 15%, in HSE06 or on a mesh if one was run. Spins and tensors are averaged over it, since the supercell and its k-point often have less symmetry than the defect. Where they split like nuclei by more than that, the group found is too low. A shell is the nuclei of one element that lie about as far from the defect's middle and whose principal values match within about 5% of the largest, by symmetry or by chance. Its values are their mean, and its place, neighbours and axis are those of one of them. Only the defect's own atoms, those with the most spin and the most strongly coupled are given, and none that lies nearly as close to the defect's image in the next cell. The values are for one frozen structure, whose spin can be gathered on fewer atoms than ESR finds. A real centre that hops or tunnels between like distortions shows their average, and one on another of the host's sites may differ.", "approximate_point_group": "Cs", "shells": [{"nucleus": "¹⁴N", "count": 1, "role": "the defect's own and the one with the most spin in HSE06", "place_Å": "0.00 0.00 0.00", "neighbours": "1 C at 1.27 Å and 2 Si at 1.84 Å", "spin_on_each_atom": {"HSE06": 0.47, "DD-PBE0": 0.444, "r²SCAN": 0.447, "PBEsol": 0.387, "PBEsol on the mesh": 0.391}, "spin_in_its_sphere_in_HSE06": {"s": 0.013, "p": 0.338}, "isotropic_a_MHz": {"HSE06": 21.3, "DD-PBE0": 16.9, "r²SCAN": 30.1, "PBEsol": 10.7, "PBEsol on the mesh": 11.0}, "core's_part_of_a_in_HSE06_MHz": -27.5, "axial_b_MHz": {"HSE06": 26.9, "DD-PBE0": 25.4, "r²SCAN": 25.7, "PBEsol": 21.6, "PBEsol on the mesh": 21.9}, "principal_values_in_HSE06_MHz": [75.1, -6.1, -5.14], "axis_of_b_in_HSE06": "0.50 0.29 0.81", "quadrupole_coupling_eQVzz/h_MHz": {"HSE06": 1.72, "DD-PBE0": 1.82, "r²SCAN": 1.8, "PBEsol": 1.98, "PBEsol on the mesh": 2.08}, "η_in_HSE06": 0.35}, {"nucleus": "²⁹Si", "count": 1, "place_Å": "2.28 1.31 0.28", "from_the_nearest_atom_with_the_most_spin_Å": 2.65, "neighbours": "4 C at 1.84 to 1.90 Å", "spin_on_each_atom": {"HSE06": 0.058, "DD-PBE0": 0.057, "r²SCAN": 0.057, "PBEsol": 0.056, "PBEsol on the mesh": 0.056}, "spin_in_its_sphere_in_HSE06": {"s": 0.005, "p": 0.038, "d": 0.009}, "isotropic_a_MHz": {"HSE06": -40.6, "DD-PBE0": -42.0, "r²SCAN": -52.3, "PBEsol": -47.5, "PBEsol on the mesh": -45.0}, "axial_b_MHz": {"HSE06": -14.1, "DD-PBE0": -13.9, "r²SCAN": -13.7, "PBEsol": -13.2, "PBEsol on the mesh": -13.3}, "principal_values_in_HSE06_MHz": [-68.8, -27.0, -26.1], "axis_of_b_in_HSE06": "0.83 0.48 0.29"}, {"nucleus": "²⁹Si", "count": 1, "place_Å": "0.54 0.31 -2.59", "from_the_nearest_atom_with_the_most_spin_Å": 2.67, "neighbours": "4 C at 1.84 to 1.90 Å", "spin_on_each_atom": {"HSE06": 0.056, "DD-PBE0": 0.055, "r²SCAN": 0.055, "PBEsol": 0.054, "PBEsol on the mesh": 0.055}, "spin_in_its_sphere_in_HSE06": {"s": 0.004, "p": 0.036, "d": 0.011}, "isotropic_a_MHz": {"HSE06": -32.2, "DD-PBE0": -34.4, "r²SCAN": -44.9, "PBEsol": -42.6, "PBEsol on the mesh": -41.3}, "axial_b_MHz": {"HSE06": -13.6, "DD-PBE0": -13.4, "r²SCAN": -13.1, "PBEsol": -12.6, "PBEsol on the mesh": -12.8}, "principal_values_in_HSE06_MHz": [-59.4, -19.1, -18.2], "axis_of_b_in_HSE06": "-0.05 -0.03 1.00"}, {"nucleus": "¹³C", "count": 1, "place_Å": "0.89 0.51 -0.74", "from_the_nearest_atom_with_the_most_spin_Å": 1.27, "neighbours": "1 N at 1.27 Å and 2 Si at 1.90 Å", "spin_on_each_atom": {"HSE06": 0.155, "DD-PBE0": 0.158, "r²SCAN": 0.147, "PBEsol": 0.163, "PBEsol on the mesh": 0.162}, "spin_in_its_sphere_in_HSE06": {"s": -0.001, "p": 0.085}, "isotropic_a_MHz": {"HSE06": -26.2, "DD-PBE0": -23.3, "r²SCAN": -15.3, "PBEsol": -13.0, "PBEsol on the mesh": -13.5}, "core's_part_of_a_in_HSE06_MHz": -20.8, "axial_b_MHz": {"HSE06": 21.1, "DD-PBE0": 20.7, "r²SCAN": 20.8, "PBEsol": 19.0, "PBEsol on the mesh": 19.1}, "principal_values_in_HSE06_MHz": [-50.5, -44.2, 16.1], "axis_of_b_in_HSE06": "0.49 0.28 0.83"}, {"nucleus": "¹³C", "count": 2, "place_Å": "0.47 -1.54 2.21", "from_the_nearest_atom_with_the_most_spin_Å": 2.73, "neighbours": "4 Si at 1.84 to 1.90 Å", "spin_on_each_atom": {"HSE06": 0.023, "DD-PBE0": 0.024, "r²SCAN": 0.025, "PBEsol": 0.024, "PBEsol on the mesh": 0.024}, "spin_in_its_sphere_in_HSE06": {"s": 0.002, "p": 0.014}, "isotropic_a_MHz": {"HSE06": 8.01, "DD-PBE0": 7.73, "r²SCAN": 9.4, "PBEsol": 7.48, "PBEsol on the mesh": 7.2}, "core's_part_of_a_in_HSE06_MHz": -2.72, "axial_b_MHz": {"HSE06": 2.94, "DD-PBE0": 2.92, "r²SCAN": 3.1, "PBEsol": 2.75, "PBEsol on the mesh": 2.81}, "principal_values_in_HSE06_MHz": [13.9, 5.15, 4.99], "axis_of_b_in_HSE06": "0.02 -0.60 0.80"}, {"nucleus": "¹³C", "count": 4, "place_Å": "2.08 -0.63 -2.95", "from_the_nearest_atom_with_the_most_spin_Å": 3.66, "neighbours": "4 Si at 1.84 to 1.90 Å", "spin_on_each_atom": {"HSE06": 0.023, "DD-PBE0": 0.025, "r²SCAN": 0.025, "PBEsol": 0.027, "PBEsol on the mesh": 0.026}, "spin_in_its_sphere_in_HSE06": {"s": 0.002, "p": 0.013}, "isotropic_a_MHz": {"HSE06": 7.98, "DD-PBE0": 7.73, "r²SCAN": 9.67, "PBEsol": 7.4, "PBEsol on the mesh": 6.73}, "core's_part_of_a_in_HSE06_MHz": -2.59, "axial_b_MHz": {"HSE06": 2.76, "DD-PBE0": 2.87, "r²SCAN": 3.01, "PBEsol": 2.98, "PBEsol on the mesh": 2.93}, "principal_values_in_HSE06_MHz": [13.5, 5.23, 5.2], "axis_of_b_in_HSE06": "-0.47 0.37 0.80"}, {"nucleus": "¹³C", "count": 2, "place_Å": "-1.11 -2.45 -0.37", "from_the_nearest_atom_with_the_most_spin_Å": 2.71, "neighbours": "4 Si at 1.83 to 1.90 Å", "spin_on_each_atom": {"HSE06": 0.017, "DD-PBE0": 0.017, "r²SCAN": 0.018, "PBEsol": 0.017, "PBEsol on the mesh": 0.018}, "spin_in_its_sphere_in_HSE06": {"s": 0.002, "p": 0.01}, "isotropic_a_MHz": {"HSE06": 8.63, "DD-PBE0": 8.54, "r²SCAN": 9.71, "PBEsol": 8.62, "PBEsol on the mesh": 7.04}, "core's_part_of_a_in_HSE06_MHz": -1.83, "axial_b_MHz": {"HSE06": 2.21, "DD-PBE0": 2.17, "r²SCAN": 2.3, "PBEsol": 1.99, "PBEsol on the mesh": 2.19}, "principal_values_in_HSE06_MHz": [13.1, 6.46, 6.38], "axis_of_b_in_HSE06": "0.54 0.84 0.05"}, {"nucleus": "²⁹Si", "count": 2, "place_Å": "0.40 -1.76 0.39", "from_the_nearest_atom_with_the_most_spin_Å": 1.84, "neighbours": "3 C at 1.83 to 1.86 Å and 1 N at 1.84 Å", "spin_on_each_atom": {"HSE06": -0.001, "DD-PBE0": 0.0, "r²SCAN": -0.002, "PBEsol": 0.003, "PBEsol on the mesh": 0.003}, "spin_in_its_sphere_in_HSE06": {"s": -0.001, "p": -0.004, "d": 0.003}, "isotropic_a_MHz": {"HSE06": 10.9, "DD-PBE0": 9.29, "r²SCAN": 10.7, "PBEsol": 5.55, "PBEsol on the mesh": 5.76}, "axial_b_MHz": {"HSE06": -0.29, "DD-PBE0": -0.35, "r²SCAN": -0.39, "PBEsol": -0.47, "PBEsol on the mesh": -0.5}, "principal_values_in_HSE06_MHz": [11.3, 11.1, 10.3], "axis_of_b_in_HSE06": "0.38 0.30 0.87"}], "agreement_between_methods": {"about": "Each is against HSE06. The overlap is 1 − Σ|s − s′|/Σ(|s| + |s′|) over all atoms, and is 1 where their spins are the same. The counts and the mean are over the shells above that have a principal value of 5 MHz or more in HSE06, and the mean is of the changes' sizes, in the principal value whose axis lies nearest to that of HSE06's largest.", "DD-PBE0": {"overlap_of_the_atoms'_spins": 0.97, "shells_with_the_same_sign_of_a": "8 of 8", "same_strongest_shell": false, "mean_change_in_the_largest_principal_value_percent": 5}, "r²SCAN": {"overlap_of_the_atoms'_spins": 0.97, "shells_with_the_same_sign_of_a": "8 of 8", "same_strongest_shell": true, "mean_change_in_the_largest_principal_value_percent": 13}, "PBEsol": {"overlap_of_the_atoms'_spins": 0.91, "shells_with_the_same_sign_of_a": "8 of 8", "same_strongest_shell": false, "mean_change_in_the_largest_principal_value_percent": 17}}, "host_crystal": {"space_group": "P6_3mc", "primitive_cell_Å": ["3.0779 0.0000 0.0000", "-1.5390 2.6655 0.0000", "0.0000 0.0000 10.0772"], "supercell_matrix": [[0, 4, 0], [2, -1, -1], [-5, -2, 0]], "nearest_image_Å": 12.3}, "run_times": ["a rough start in PBEsol or PBEsol+U, an HSE06 relaxation, and the couplings in HSE06 and then in the three other methods, and in PBEsol on a mesh, in VASP (161 atoms): 5,170 s on 16 vCPUs (AMD EPYC)."]}